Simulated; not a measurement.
{"title": "On bare NiO(100), one Ni atom takes 1 tfac", "sort": "removal by an acid", "process": "A model of a step in thermal atomic layer etching. Materials and reagents are varied systematically, so this pair needn't be a known or workable etch.", "surface": "bare NiO(100). The reacting atom is one of the top Ni atoms, chosen for its low coordination. It starts with 5 O as neighbours.", "notation": "Each energy is that of its equation's right side less the left, so it's negative where energy is released. What isn't in square brackets is a gas. tfac is trifluoroacetylacetonate.", "series": [{"series": "On oxides, a metal atom takes 1 tfac", "what_changes": "the surface", "here": "bare NiO(100)"}, {"series": "On the (100) face of a rock-salt oxide, a metal atom takes 1 tfac", "what_changes": "the compound", "here": "NiO"}, {"series": "On bare NiO(100), one Ni atom takes 1 of an anionic ligand", "what_changes": "the ligand", "here": "tfac"}, {"series": "On bare NiO(100), one Ni atom takes one tfac after another", "what_changes": "their number", "here": 1}], "method": {"slab": "The slab was cut from the crystal, at r²SCAN+rVV10's lattice, as a stoichiometric and nonpolar one whose ending the learned potential PET-MAD chose. Both its sides were relaxed in r²SCAN+rVV10 before its lowest atoms were held. Its ions start in high spin, in an antiferromagnetic order. The searches for lower electronic states keep that order, and no Hubbard U is used. For this record DFT relaxed all but the 64 held atoms of the slab's 160 (Ni₈₀O₈₀), in a periodic cell of 11.75 by 12.08 Å at 76° (1.38 nm²) that is 27.5 Å high.", "dft": "Plane-wave PAW DFT in our DFT code, with a cutoff of 570 eV (around which the plane waves fade out), the Γ point alone, Gaussian smearing of 0.02 eV and a dipole correction. Each gas is one molecule in a box, at the same cutoff. Structures were converged on r²SCAN+rVV10's own forces, to 0.03 eV/Å unless a doubt says otherwise, by our optimiser, in which a learned potential only chooses the next point. Each energy is then a single point with a search for lower electronic states, magnetic ones included. The values in HSE06-D3(BJ), rev-vdW-DF2, RPBE and ωB97M-V are such single points on r²SCAN+rVV10's structures, and not those methods' own minima or saddles. RPBE has no dispersion term, so can put a state that dispersion binds, as it does a large adsorbed molecule, far too high.", "search": "Each changed surface was searched with the potential PET-MAD-S 1.6, learned from r²SCAN without spin, with D3(BJ) added, in 432 relaxations from random starts, short hot dynamics, ligands placed anew, hops of anions and hops of protons. That potential was shown Mg in place of Ni, and Zn for the reacting atom. The lowest forms were then annealed and ranked again by a second learned potential, for further starts. Only forms in which every ligand is whole and bonded to the reacting atom, and no other metal atom has moved by over 1.6 Å, were counted. Those counts include a deeper search, from new starts and with more moves of anions, for the surface with 1 tfac on its Ni atom and 1 H on its O atoms. Molecules' shapes and spins were searched with the learned potential OrbMol-v2. DFT relaxed the lowest one or few of each, and its own lowest is given. A lower form may exist."}, "known_errors": ["This sort missed our check against whether acetylacetone etches oxide powders continuously, a little or not at all, which tests only an order. Over 9 cases, the energy of an atom's whole removal from one flat face in r²SCAN+rVV10 put 7 of 20 like pairs (35%) in the measured order, where the mark was 75% and chance gives 50%. So these energies alone don't tell which oxides an acid etches. No other acid was tested. Split afterwards, 4 of 6 pairs of one valence were right, but only 3 of the other 14. The likely reason is that these energies lack the entropy of the gas that is used up, and so favour a metal that takes more ligands.", "A search with twice the effort and another seed led DFT to a form of one of the changed surfaces over 0.1 eV lower in 11 of 46 repeated cases (by up to 1.33 eV). Those repeats were made without any deeper search. On halides, slabs with 1.5 to 2.1 times the atoms changed 12 cases' energies by 0.076 eV on average (2.1% of their mean size), and by at most 0.22. VASP, on the same structures and where it found the same total moments, changed 26 cases' energies by 0.035 eV on average (1.3% of their mean size), and by at most 0.18. A finer k-mesh changed 24 cases' energies by 0.007 eV on average (0.2% of their mean size), and by at most 0.08.", "With two or more ligands on the atom, one search alone can miss a far lower form. ", "Molecules and crystals passed our check of the changes between like cases, against measured or tabulated enthalpies, which include the vibrations that these energies lack. r²SCAN+rVV10's mean errors, with their shares of the enthalpies' mean size, were 0.17 eV (5%) for 19 sublimations of halides, 0.10 eV (9%) for 13 gaseous dimers and adducts, 0.31 eV (33%) for 9 gas reactions that each exchange two to four F for Cl (half of it from InF₃ alone) and 0.33 eV (35%) for 4 reactions that form gaseous acetylacetonates. In the first two groups its values mostly lie above the enthalpies. On r²SCAN+rVV10's structures the four shares were 4, 8, 50 and 52% in HSE06-D3(BJ); 11, 10, 39 and 46% in rev-vdW-DF2; 43, 42, 41 and 53% in RPBE; 4, 5, 35 and 24% in ωB97M-V.", "Energies are electronic ones, extrapolated to no smearing, with no zero-point, thermal or entropy terms and no spin–orbit coupling. They hold for this slab and coverage, and the slab's size wasn't varied for this case.", "These are differences between minima. No barrier was calculated, nor any decomposition of the ligands, and each gas is the one written molecule, though some would condense or form larger ones."], "values": [{"quantity": "energy to take up the last ligand from its acid", "definition": "[the starting surface] + Htfac → [the surface with 1 tfac on its Ni atom and 1 H on its O atoms]", "eV": {"r²SCAN+rVV10": -1.71, "HSE06-D3(BJ)": -1.42, "rev-vdW-DF2": -1.1, "RPBE": 0.7, "ωB97M-V": -1.7}, "agreement": "The 4 methods with dispersion agree on the sign, and span 0.61 eV, or 36% of r²SCAN+rVV10's value. RPBE, without dispersion, has the opposite sign to r²SCAN+rVV10."}], "notes": ["HSE06-D3(BJ)'s values are less sure, since the program warned of the starting surface and the surface with 1 tfac on its Ni atom and 1 H on its O atoms (dispersion reference change).", "D3's coefficients for Ni switch near these structures, by a step of about 0.08 eV for each such atom, so HSE06-D3(BJ)'s values, and any that build on them, are less sure."], "states": {"about": "All of these are r²SCAN+rVV10's, unless a key names another method. An atom's number is its place in the cell, and a bonded neighbour is any atom within about 1.3 times the sum of the covalent radii. Atoms' moments are Hirshfeld's. A slab's gap and edges are those of the whole thin slab at its k-points, surface states and underside included, so they aren't the material's own. The dipole is the whole cell's, and is positive where its positive end is on top. Numbers differ from state to state. Positions are those of the reacting atom, its ligands and their bonded neighbours, or of the atoms around a vacancy, with the vacuum along +z.", "each": [{"state": "the starting surface", "formula": "Ni₈₀O₈₀", "bonded_neighbours_Å": {"Ni76": "O123 2.05, O131 2.07, O142 2.07, O139 2.08, O138 2.08"}, "bonds_that_tie_it_to_the_surface_Å": {"Ni76": [2.05, 2.07, 2.07, 2.08, 2.08]}, "bader_charges_e": {"Ni76": 1.24}, "moments_muB": {"cell": 0.0, "Ni76": -1.6, "sizes on the other Ni": "1.55 to 1.60"}, "gap_eV": {"r²SCAN+rVV10": 1.92, "HSE06-D3(BJ)": 3.71}, "band_edges_from_the_vacuum_eV": {"r²SCAN+rVV10": {"highest_filled": -4.81, "lowest_empty": -2.89}, "HSE06-D3(BJ)": {"highest_filled": -5.58, "lowest_empty": -1.87}}, "dipole_e_Å": 0.0, "positions_Å": "Ni76 4.41 7.27 14.25; O123 4.41 7.30 12.20; O131 2.94 5.81 14.26; O138 2.94 8.74 14.26; O139 5.88 8.74 14.26; O142 5.88 5.81 14.26"}, {"state": "the surface with 1 tfac on its Ni atom and 1 H on its O atoms", "formula": "Ni₈₀C₅H₅O₈₂F₃", "other_starts_relaxed_by_dft_lie_higher_by_eV": [0.0, 0.0, 0.1, 0.11], "bonded_neighbours_Å": {"Ni76": "O131 2.03, O123 2.09, O138 2.09, O142 2.10, O139 2.20", "H161": "O139 1.00"}, "bonds_that_tie_it_to_the_surface_Å": {"Ni76": [2.03, 2.09, 2.09, 2.1, 2.2]}, "ligands'_bonds_to_metal_atoms_Å": ["tfac: O162–Ni72 2.15, O171–Ni76 2.22"], "rise_from_its_starting_place_Å": 0.06, "bader_charges_e": {"Ni76": 1.27, "O162": -1.21, "O171": -1.23, "sum over the ligands": -0.78}, "moments_muB": {"cell": 0.0, "Ni76": -1.59, "sizes on the other Ni": "1.55 to 1.60"}, "gap_eV": {"r²SCAN+rVV10": 1.87, "HSE06-D3(BJ)": 3.3}, "band_edges_from_the_vacuum_eV": {"r²SCAN+rVV10": {"highest_filled": -4.92, "lowest_empty": -3.05}, "HSE06-D3(BJ)": {"highest_filled": -5.77, "lowest_empty": -2.47}}, "dipole_e_Å": -0.08, "positions_Å": "Ni72 7.39 10.26 14.36; Ni76 4.35 7.23 14.31; O123 4.41 7.30 12.23; O131 2.92 5.80 14.26; O138 2.94 8.76 14.25; O139 5.88 8.82 14.34; O142 5.88 5.79 14.23; H161 5.69 8.69 15.32; O162 7.27 9.70 16.43; C163 7.85 8.63 16.69; C164 9.34 8.74 17.10; F165 10.10 7.70 16.67; F166 9.92 9.87 16.66; F167 9.44 8.75 18.44; C168 7.34 7.31 16.73; C169 5.96 6.92 16.75; C170 5.63 5.55 17.26; O171 5.01 7.66 16.39; H172 8.04 6.55 17.05; H173 5.56 5.58 18.35; H174 4.66 5.23 16.87; H175 6.40 4.82 17.00"}, {"state": "Htfac", "formula": "C₅H₅O₂F₃", "bonded_neighbours_Å": {"H1": "O11 1.02"}, "bader_charges_e": {"H1": 0.65, "O11": -1.19}}]}, "run_times": ["r²SCAN+rVV10 relaxation in our DFT code, with the learned potential PET-MAD choosing the steps, 6 runs (160 to 175 atoms): 346 to 1,570 s each on 16 vCPUs (AMD EPYC, Intel Xeon).", "r²SCAN+rVV10 single point in our DFT code, with a search for lower electronic states, 6 runs (160 to 175 atoms): 182 to 407 s each on 16 vCPUs (AMD EPYC, AMD EPYC 9755, Intel Xeon).", "search for low forms with the learned potential PET-MAD and D3(BJ), 4 runs (161 to 175 atoms): 1,898 to 3,890 s each on 16 vCPUs (AMD EPYC, Intel Xeon).", "search for low forms with the learned potential PET-MAD and D3(BJ) (160 atoms): 2,071 s on 32 vCPUs (AMD EPYC).", "rev-vdW-DF2 single point in our DFT code, with a search for lower electronic states, 2 runs (160 to 175 atoms): 80 to 316 s each on 16 vCPUs (AMD EPYC, Intel Xeon).", "RPBE single point in our DFT code, with a search for lower electronic states, 2 runs (160 to 175 atoms): 66 to 194 s each on 16 vCPUs (AMD EPYC, AMD EPYC 9755).", "HSE06-D3(BJ) single point in our DFT code, with a search for lower electronic states (160 atoms): 31 s on one H200.", "ωB97M-V single point in our DFT code, with a search for lower electronic states (160 atoms): 80 s on one H200.", "anneals by molecular dynamics, and relaxations with a learned potential, and not DFT (175 atoms): 194 s on one shared H100.", "HSE06-D3(BJ) single point in our DFT code, with a search for lower electronic states (175 atoms): 37 s on one H100.", "ωB97M-V single point in our DFT code, with a search for lower electronic states (175 atoms): 117 s on one H100.", "search for a molecule's low forms with the learned potential OrbMol-v2 (15 atoms): 101 s on 8 vCPUs (AMD EPYC).", "r²SCAN+rVV10 relaxation of a molecule in our DFT code, with the learned potential OrbMol-v2 choosing the steps (15 atoms): 47 s on 16 vCPUs (AMD EPYC).", "r²SCAN+rVV10 single point of a molecule in our DFT code, with a search for lower electronic states (15 atoms): 43 s on 16 vCPUs (AMD EPYC).", "rev-vdW-DF2 single point of a molecule in our DFT code, with a search for lower electronic states (15 atoms): 20 s on 16 vCPUs (AMD EPYC).", "RPBE single point of a molecule in our DFT code, with a search for lower electronic states (15 atoms): 10 s on 16 vCPUs (AMD EPYC).", "HSE06-D3(BJ) single point of a molecule in our DFT code, with a search for lower electronic states (15 atoms): 19 s on one H200.", "ωB97M-V single point of a molecule in our DFT code, with a search for lower electronic states (15 atoms): 22 s on one H200."]}